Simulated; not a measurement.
{"property": "capture of carriers at a defect's level", "host": "wurtzite AlN", "formula": "AlN", "space_group": "P6_3mc", "defect": "C on a site of Al", "symbol": "C_Al", "level": "(+2/+1)", "series": ["Capture at the levels of C_Al in wurtzite AlN", "Capture at the (+2/+1) level of C_Al in wurtzite AlN, alone and with a neighbouring defect", "Capture at the (+2/+1) level of defects on a site of Al in wurtzite AlN", "Capture at the (+2/+1) level of C on a cation's site, in several hosts"], "method": "Every value is calculated by DFT, and not measured, in our plane-wave PAW DFT code. Each is under its method's name: the screened hybrid HSE06; DD-r²SCAN, which is r²SCAN with a share of 1/ε∞ = 0.236 of unscreened exact exchange; the middle-range hybrid HISS; or plain r²SCAN, whose gap is too narrow. The cell has 160 sites, on r²SCAN's lattice, with one mean-value k-point and smooth cutoffs centred on 480 eV (HSE06 and HISS) and 510 eV (DD-r²SCAN and r²SCAN). Each charge's start came from a search of many sites, shapes and spins in r²SCAN and HSE06. HSE06 relaxed those starts. To find two states that a downhill path joins, one charge's structure is then given the other charge and relaxed. Each method relaxed both states at those spins, and followed each along the line through the minima, with closed shells kept unpolarised. Lower electronic states were searched for at both minima's structures, and not at the other points. The points take a looser SCF tolerance than the default, which moved a test's energy by under 0.2 meV. Where the carrier leaves its orbital on the defect, the difference of the two curves is extended as a straight line. Levels have Kumagai and Oba's correction (Phys. Rev. B 89, 195205), and count from that method's own band edges. The ions beyond the cell are added, as a second vibration that a point charge displaces, to the relaxation energies, Huang–Rhys factors, light, barriers and cross-sections. Cross-sections follow Alkauskas, Yan and Van de Walle (Phys. Rev. B 90, 075202), on each method's anharmonic curves. All take HSE06's electron–phonon coupling with the bands within 26 meV of the edge, uncorrected for the cell's charge, and a point charge's Sommerfeld factor at HSE06's harmonic mean mass. That analysis is by our own code. There is no spin–orbit coupling, dispersion term, vibrational entropy or narrowing of the gap by vibrations.", "lab_check": {"result": "This kind missed most of the marks that were set before it was compared with measurements. Only its levels passed. The figures are HSE06's, mostly for Si, Ge and GaN, and no gate oxide or silicon nitride was checked.", "levels": "Passed in HSE06 and DD-r²SCAN, and missed in the other two. 55 of 57 were found, and missed by 0.13 eV on average (10% of the gap), and by up to 0.67. DD-r²SCAN's missed by 0.13, HISS's by 0.18 and r²SCAN's by 0.28. Differences within a host missed by 0.14 eV, which is 90% of their mean size, though those over 0.2 eV had the right sign in 93% of pairs. The only three in oxides (Ga₂O₃ and ZnO) were all about 0.4 eV too shallow (34 to 71% of their depth). HSE06's gaps of GaN and AlN are 8% too narrow, and the other hybrids' 5 to 16% too wide. Oxides' gaps may be further off.", "relaxation_energies": "Missed. 20 were too large by 0.17 eV on average (53% of the measured mean), as an offset and not a factor, and the other hybrids' were larger still. In GaN about 0.07 eV of that comes from how the measured ones are defined. Changes within a host were good to 28%, and those over 0.1 eV had the right sign in 96% of pairs. Ten phonon energies were 37% too low, largely as they leave out the ions beyond the cell.", "light": "Missed. All 16 energies were too low, by 0.45 eV on average (17%; DD-r²SCAN's missed by 12% and HISS's by 11%) and by up to 1.3 in ZnO, though changes over 0.2 eV within a host all had the right sign. Ten widths in GaN were within 11% on average, but their order was unreliable.", "cross_sections": "Missed badly. 30 of 44 got a value. The 16 that release under three times their relaxation energy were off by a median factor of 10, and by up to 10⁵. The other 14 were off by a median factor of about 6,000, and by up to 10¹⁰ or more, nearly all too low, as were all 7 at attractive centres.", "barriers": "Missed. The cross-sections' own had a value for only 11, which missed by 0.02 eV on average, or as much as their size. Of the 16 classical barriers on the curves, 8 were under 0.1 eV, and the rest were 0.12 to 2.3 eV. So a high barrier or a small cross-section here doesn't show that the real capture is slow."}, "known_error": "A random sample, of 69 levels of 25 defects, was repeated in HSE06 in a cell about twice as large, at one k-point. In gaps over 2 eV the levels moved by 0.3% of the gap on average, the relaxation energies by 1.5% of their mean and the barriers by 5% of theirs. In narrower gaps those were 1.3%, 7% and 27%, the last mostly in a few cases. Cross-sections typically moved under twofold, but at worst by over 10⁵ (in Ge). By the later, fuller set of those repeats, about one in nine distances between the minima, and one in seven Huang–Rhys factors, moved by 10% or more. Searching 26 crossings in all coordinates changed their barriers by about 20% of their mean, and lowered 5 by over 0.1 eV. In a small cell, VASP's HSE06 repeated 172 sums of the two relaxation energies to 0.3% of their mean in the wider gaps, and to 0.5% in the narrower. In one more it ended in another electronic state, and was 55% higher. A barrier that rests on an extended curve is rough. Searching 47 defects again, with three times the random moves, found a state that was over 0.1 eV lower at 5 of their 154 stable charges (3%), all in oxides.", "definitions": "Q is the mass-weighted distance along the straight line from the higher charge's minimum (x = 0) to the lower's (x = 1). A charge's relaxation energy is its energy at the other's structure above its own minimum. Its phonon energy is from the cell's curvature along Q about that minimum, and its Huang–Rhys factor counts the phonons in its relaxation. A barrier on the curves is the least classical energy at which the two states meet, with the carrier at its band's edge. Tunnelling or a crossing off the line can make a real activation energy far lower, and a repulsive centre's field adds to it. Marcus's is (released − λ)²/4λ, for the mean relaxation energy λ, where the two are within twofold. A capture is inverted if it releases more than the final charge's relaxation energy. Light's energies are vertical ones, between the level and that band's edge. They're given where they lie in the gap and both charges keep the carrier on the defect, and don't show that it glows. A width is at half height, for a Gaussian. It takes one vibration along the line for all those in the cell, and so is narrower than they would give wherever soft and stiff ones both take part. A cross-section is for direct capture by many phonons alone, into one final structure, and is the coefficient over √(3kT/m), with the density-of-states mass. It leaves out capture through excited or hydrogen-like states, other vibrations, Auger capture and light, so a real one can be far larger. The carrier is taken to be in its band, though many oxides trap holes by themselves. A host's atom between the sites, with an empty site beside it, has sometimes just swung aside by about 1 Å, with its bonds whole. A small v is a vacancy.", "notes_with_values_in_HSE06_unless_they_name_another_method": ["Some of these results are doubtful; see the notes after them."], "band_gap_eV": {"HSE06": 5.59, "DD-r²SCAN": 6.65, "HISS": 6.62, "r²SCAN": 4.91}, "level_above_valence_band_eV": {"HSE06": 0.32, "DD-r²SCAN": 1.03, "HISS": 0.94, "r²SCAN": -0.12}, "distance_between_the_minima_u½Å": {"HSE06": 3.8, "DD-r²SCAN": 3.8, "HISS": 3.87, "r²SCAN": 3.67}, "longest_move_of_an_atom_Å": {"HSE06": 0.64, "DD-r²SCAN": 0.64, "HISS": 0.65, "r²SCAN": 0.62}, "part_of_each_relaxation_energy_from_ions_beyond_the_cell_eV": 0.2, "states": [{"charge": 2, "net_spin_μB": 1, "structure_in_HSE06": "One C lies 0.57 Å from a 4-fold site of Al, with 3 N at 1.41 Å.", "relaxation_is_a_rough_one_from_an_extended_curve_in": "HSE06, DD-r²SCAN, HISS and r²SCAN", "relaxation_energy_eV": {"HSE06": 2.5, "DD-r²SCAN": 2.6, "HISS": 2.95, "r²SCAN": 1.93}, "phonon_energy_meV": {"HSE06": 51, "DD-r²SCAN": 53, "HISS": 53, "r²SCAN": 51}, "Huang_Rhys_factor": {"HSE06": 47.0, "DD-r²SCAN": 47.0, "HISS": 53.0, "r²SCAN": 36.0}}, {"charge": 1, "net_spin_μB": 0, "structure_in_HSE06": "One C lies on a 4-fold site of Al, with 4 N at 1.56 to 1.57 Å.", "relaxation_energy_eV": {"HSE06": 1.42, "DD-r²SCAN": 1.34, "HISS": 1.42, "r²SCAN": 1.26}, "phonon_energy_meV": {"HSE06": 78, "DD-r²SCAN": 76, "HISS": 81, "r²SCAN": 72}, "Huang_Rhys_factor": {"HSE06": 17.0, "DD-r²SCAN": 17.0, "HISS": 17.0, "r²SCAN": 17.0}}], "electron_capture": {"reaction": "C_Al(+2) + e⁻ → C_Al(+1)", "centre": "attractive", "energy_released_eV": {"HSE06": 5.27, "DD-r²SCAN": 5.62, "HISS": 5.67, "r²SCAN": 5.02}, "barrier_on_the_curves_eV": {"HSE06": "not found, as the level stops moving", "DD-r²SCAN": "not found, as the level stops moving", "HISS": "not found, as the level stops moving", "r²SCAN": "not found, as the level stops moving"}, "Marcus's_barrier_eV": {"HSE06": 1.4, "DD-r²SCAN": 1.69, "r²SCAN": 1.85}, "emitted_light_eV": {"HSE06": 3.85, "DD-r²SCAN": 4.28, "HISS": 4.26, "r²SCAN": 3.76}, "its_width_at_0_K_eV": {"HSE06": 0.41, "DD-r²SCAN": 0.41, "HISS": 0.4, "r²SCAN": 0.42}, "no_cross_section": "The curves give none."}, "hole_capture": {"reaction": "C_Al(+1) + h⁺ → C_Al(+2)", "centre": "repulsive", "energy_released_eV": {"HSE06": 0.32, "DD-r²SCAN": 1.03, "HISS": 0.94, "r²SCAN": -0.12}, "Marcus's_barrier_eV": {"HSE06": 0.34, "DD-r²SCAN": 0.11, "r²SCAN": 0.46}, "absorbed_light_that_frees_the_carrier_eV": {"HSE06": 1.74, "DD-r²SCAN": 2.37, "HISS": 2.36, "r²SCAN": 1.14}, "direct_multiphonon_cross_section_at_300_K_cm²": {"HSE06": "under 1e-24", "DD-r²SCAN": "under 1e-24", "HISS": "under 1e-24", "r²SCAN": "under 1e-24"}, "in_HSE06": {"coupling_eV_per_u½Å": 0.019, "coupling_taken_at": "C_Al(+2)", "Sommerfeld_factor_at_300_K": 0.0011}}, "agreement_between_methods": {"the_level_lies": {"in the gap's lower half": "HSE06, DD-r²SCAN and HISS", "outside the gap": "r²SCAN"}, "the_electron's_capture_is": {"inverted": "HSE06, DD-r²SCAN, HISS and r²SCAN"}, "the_hole's_capture_is": {"not inverted": "HSE06, DD-r²SCAN, HISS and r²SCAN"}, "range_of_λ_among_the_hybrids_as_percent_of_its_mean": 11}, "atoms_in_HSE06": {"orbital_that_takes_the_carrier": "By Löwdin's projections at x = 0.5 and one k-point, which can make like atoms differ, it has 50% on N4 (mostly p), 7% on N1 (mostly p), 6% on N2 (mostly p) and 6% on N3 (mostly p), and 5% on the half of the atoms that is furthest from the defect.", "bonds_and_near_distances_that_change_most_Å_from_+2_to_+1": ["N4–C1 2.764 → 1.566", "N1–Al1 2.155 → 1.976", "N3–C1 1.409 → 1.569", "N2–C1 1.408 → 1.569", "N1–C1 1.405 → 1.560", "Al2–N4 1.878 → 2.001"], "columns": "atom | place at x = 0, in Å from the defect's middle | move to x = 1, in Å | moments at x = 0 and 1, in μB | Bader charges likewise", "nearest_atoms": ["C1 | 0.00 0.00 0.00 | 0.00 0.53 -0.17 | 0.01 0.00 | 1.25 1.04", "N1 | 0.00 0.38 1.35 | 0.00 0.16 0.04 | 0.01 0.00 | -1.84 -1.92", "N2 | 1.22 -0.29 -0.64 | 0.06 0.08 -0.04 | 0.01 0.00 | -1.83 -1.92", "N3 | -1.22 -0.29 -0.64 | -0.06 0.08 -0.04 | 0.01 0.00 | -1.83 -1.92", "N4 | 0.00 2.62 -0.88 | 0.00 -0.61 0.20 | 0.71 0.00 | -1.74 -1.92", "Al1 | 0.00 2.35 2.22 | 0.00 -0.03 0.01 | 0.00 0.00 | 2.47 2.48", "Al2 | 1.61 3.29 -0.19 | -0.05 -0.13 0.01 | 0.03 0.00 | 2.49 2.48"]}, "curves_in_HSE06": {"columns": "x | Q in u½Å | the cell's energy in eV above its own minimum, of C_Al(+2) | of C_Al(+1). Brackets mark a point that the curve leaves out, as one charge's electrons are changing their state there or before it, and a dash one that wasn't obtained.", "points": ["-0.75 | -2.85 | 2.596 | 4.342", "-0.55 | -2.08 | 1.397 | 3.077", "-0.36 | -1.37 | 0.600 | 2.187", "-0.18 | -0.68 | 0.149 | 1.597", "0.00 | 0.00 | 0.000 | 1.218", "0.17 | 0.63 | 0.123 | 0.989", "0.33 | 1.27 | 0.466 | 0.812", "0.50 | 1.90 | 0.932 | 0.631", "0.67 | 2.53 | (1.289) | 0.407", "0.83 | 3.17 | (1.140) | 0.152", "1.00 | 3.80 | (0.982) | 0.000", "1.18 | 4.48 | (1.409) | 0.438", "1.20 | 4.58 | (1.578) | 0.609", "1.28 | 4.87 | (2.420) | 1.458", "1.35 | 5.11 | (3.646) | 2.691"]}, "host_crystal": {"primitive_cell_Å": ["3.1071 0.0000 0.0000", "-1.5536 2.6908 0.0000", "0.0000 0.0000 4.9789"], "supercell_matrix": [[-4, 0, 0], [1, -2, 2], [2, 5, 0]], "nearest_image_Å": 12.4, "means_over_directions_in_r²SCAN": {"optical_permittivity": 4.24, "static_permittivity": 8.23, "mean_longitudinal_optical_phonon_meV": 113}, "masses_of_one_band_and_valley_in_HSE06": {"electron": {"density_of_states": 0.3, "harmonic_mean": 0.3}, "hole": {"density_of_states": 1.6, "harmonic_mean": 0.64}}}, "notes_on_the_results": {"notes_with_values_in_HSE06_unless_they_name_another_method": ["In HSE06, DD-r²SCAN, HISS and r²SCAN the level stops moving along the line before it reaches the conduction band. An excited state, which an extended curve may follow, or other motions could still take it there, so this doesn't show that electrons are captured slowly.", "In HSE06, DD-r²SCAN, HISS and r²SCAN an atom moves by over 0.6 Å, so one straight vibration describes the change only roughly.", "In r²SCAN the level lies outside the gap, so one of the two charges would give up its carrier to a band."]}, "run_times": ["HSE06 relaxation and search for lower electronic states in our DFT code, 3 runs (160 atoms): 16 to 18 s each on one H100.", "HSE06 in our DFT code: both charges' relaxations, the points of both curves, and the searches for lower electronic states (160 atoms): 124 s on one H100.", "HSE06 relaxation of the perfect supercell, and band edges in the primitive cell, in our DFT code (160 atoms): 16 s on one H200.", "HSE06 electron–phonon couplings with the band edges in our DFT code (160 atoms): 57 s on one H100.", "DD-r²SCAN in our DFT code: both charges' relaxations, the points of both curves, and the searches for lower electronic states (160 atoms): 156 s on one H100.", "DD-r²SCAN relaxation of the perfect supercell, and band edges in the primitive cell, in our DFT code (160 atoms): 17 s on one H200.", "HISS in our DFT code: both charges' relaxations, the points of both curves, and the searches for lower electronic states (160 atoms): 173 s on one H100.", "HISS relaxation of the perfect supercell, and band edges in the primitive cell, in our DFT code (160 atoms): 34 s on one H200.", "r²SCAN in our DFT code: both charges' relaxations, the points of both curves, and the searches for lower electronic states (160 atoms): 453 s on 32 vCPUs (AMD EPYC 9755).", "r²SCAN relaxation of the perfect supercell, and band edges in the primitive cell, in our DFT code (160 atoms): 12 s on one H200."]}